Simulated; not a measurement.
{"formula": "WCl4", "space_group": "C2/m", "property": "relaxed structure and ground state", "method": {"name": "revPBE+D3", "program": "dft", "in_general": "The crystal is relaxed with density functional theory in a plane-wave PAW code, using revPBE+D3, with spin. That is revPBE, a GGA functional, with the D3(BJ) correction for dispersion forces. DFT starts from a learned potential's guess (PET-MAD or PET-OMat) where that lies near the starting structure, and from the starting structure too where the guess goes far. A few collinear magnetic orders are tried wherever a moment survives, and the relaxation keeps the starting symmetry unless such an order lowers it. All this is at 0 K, for perfectly ordered crystals, without zero-point energy, spin–orbit coupling or a Hubbard U."}, "values": {"volume_Å3_per_atom": 22.74, "density_g_per_cm3": 4.76, "formation_energy_eV_per_atom": -0.932, "band_gap_eV": 0.16, "least_direct_gap_eV": 0.23, "magnetic_order": "none"}, "structure": {"cell": {"a": 11.615, "b": 6.448, "c": 8.133, "beta": 131.7}, "sites": [["W", "4g", 0, 0.2055, 0], ["Cl", "4i", 0.2245, 0, 0.1839], ["Cl", "4i", 0.312, 0, 0.8456], ["Cl", "8j", 0.0329, 0.2385, 0.3105]], "relaxed_in": "revPBE+D3", "starting_structure": "a calculated one from the Materials Project", "before_relaxation": {"space_group": "C2/m", "cell": {"a": 12.186, "b": 6.467, "c": 8.289, "beta": 130.82}, "sites": [["W", "4g", 0, 0.2036, 0], ["Cl", "4i", 0.212, 0, 0.1833], ["Cl", "4i", 0.3233, 0, 0.8472], ["Cl", "8j", 0.0216, 0.2383, 0.295]]}}, "notes_on_the_results": {"notes": ["Relaxed WCl₄: space group C2/m, 10 atoms in the primitive cell, 22.74 Å³ per atom, 4.76 g/cm³", "Neighbours: W has 6 Cl (2 at 2.30, 2 at 2.37 and 2 at 2.51 Å) and 1 W at 2.65 Å [WCl₆ octahedron, angles 82 to 112°]. Cl1 has 2 W at 2.37 Å (68° apart). Cl2 has 2 W at 2.51 Å (98° apart). Cl3 has 1 W at 2.30 Å.", "The strongest bonds, judged by their lengths, form chains, and the shortest contact between those is Cl–Cl at 3.44 Å.", "Formation energy: −0.932 eV per atom, from bcc W (space group Im-3m) and Cl₂ molecules.", "Magnetism: no moments. No lower state came from starting with parallel or opposed spins.", "Band gap (revPBE+D3): 0.16 eV, indirect, from a point near k = (1, 0.17, 0) to the zone-boundary point k = (1, 0, −0.5). The least direct gap is 0.23 eV, at a point near k = (0, 0.76, 0). Here k is in the reciprocal axes of the conventional cell."]}, "run_times": {"this_calculation": ["revPBE+D3 single point, 14 runs: from 4 s (10 atoms, 60 k-points, light settings) to 14 s (10 atoms, 45 k-points, spin-polarised) on 4 vCPUs (AMD EPYC), summing to 1.9 min.", "revPBE+D3 single point, 2 runs (20 atoms, 32 k-points, spin-polarised, light settings): 7 to 8 s each on 16 vCPUs (AMD EPYC).", "revPBE+D3 relaxation, 2 runs (10 atoms): 11 s (180 k-points, 2 steps) and 15 s (100 k-points, 8 steps) on 16 vCPUs (AMD EPYC).", "revPBE+D3 single point with band energies (10 atoms, 100 k-points, bands at 195 k-points): 9 s on 16 vCPUs (AMD EPYC).", "revPBE+D3 single point with band energies, 2 runs (10 atoms, 100 k-points): 13 s (bands at 44 k-points) and 14 s (bands at 54 k-points) on 4 vCPUs (AMD EPYC).", "s-dftd3, D3 dispersion energies at several volumes (10 atoms): 1 s on 4 vCPUs (AMD EPYC).", "Together these used 23 vCPU-minutes."]}}